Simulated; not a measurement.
{"formula": "SrCu3O4", "space_group": "Cmmm", "property": "lattice thermal conductivity", "of": {"temperature_K": 300}, "method": {"name": "the phonons' Boltzmann equation with three-phonon, four-phonon and isotope scattering but none by spins, and wave-like tunnelling between branches, on forces from r²SCAN", "program": "The DFT code, phono3py 4.13 and FourPhonon 1.3, with our own scripts for the force constants", "known_error": "In our test of r²SCAN near 300 K on 44 crystals that are bonded in three dimensions, it lay typically 13% above single crystals' measured values and 50% above polycrystals', and one in ten was off by a factor of 2. None of those was a metal or a magnet, or held hydrogen."}, "notes": ["The crystal is taken as perfectly ordered, and any mixing of its elements on one kind of site, as in a solid solution, would usually lower the conductivity, and greatly if their masses differ widely.", "The conductivity is a mean over directions, for the perfect lattice as it is at 0 K, whether or not that survives to this temperature.", "The force constants were fitted to the forces in 68 randomly displaced supercells, with Born charges found by perturbation theory with PBEsol+U, on the crystal as relaxed in that, with a U of 7 eV on Cu.", "The forces are those of the antiferromagnetic state that was calculated, at 0 K. Heat that the spins carry is left out, and so is their scattering of phonons. That scattering would lower the lattice's part, above all where the spins are disordered. In our test at 300 K, MnF₂, MnO and MnTe, and NiO and Fe₂O₃ with a U, came out at 0.7 to 1.4 times their measured conductivities, but Cr₂O₃ at 3.4 times.", "The strongest bonds set the cubic forces' share, which says little of a loosely held atom.", "The carriers' medians are weighted by the heat that each mode carries, and that of the free path needn't be the product of the other two. These medians follow whichever modes still carry the heat, so more scattering can raise them.", "The carriers' speed along a direction is only its part that way, and the figures that name no direction are of the mean.", "Branches are counted from the lowest at each wavevector.", "The phonons' mesh has 1,350 wavevectors, and a listed mode's share of the heat is that of all its equivalent wavevectors together. The modes nearest Γ also stand for the longer waves that the mesh misses, so their shares, and those of the lowest frequencies, depend on the mesh.", "Tunnelling between branches is in the conductivity, and is left out of the shares of the heat and of the medians.", "The grains' walls are taken to scatter every phonon. The values by axis within one grain have the bulk crystal's tunnelling.", "An element's sites are numbered in the order in which the structure lists them.", "The heat capacity and the diffusivity too are the vibrations' alone.", "Wavevectors q are in the reciprocal axes of the conventional cell. After ≡ comes the shortest equivalent one.", "The remaining notes are on the crystal's structure and ground state.", "r²SCAN can choose the wrong magnetic order, or give one to a crystal that really has none."], "caution": "The crystal's structure or ground state is in some doubt; see the notes after the results.", "structure": {"cell": {"a": 5.469, "b": 10.918, "c": 3.56}, "sites": [["Sr", "2a", 0, 0, 0], ["Cu", "2c", 0.5, 0, 0.5], ["Cu", "4j", 0, 0.249, 0.5], ["O", "8q", 0.2525, 0.126, 0.5]], "relaxed_in": "r²SCAN", "starting_structure": "a calculated one, made by putting other elements into a structure from the Materials Project or the Crystallography Open Database and relaxing it with the learned potential PET-OMat"}, "values": {"conductivity_W_per_m_K": 6.7, "conductivity_by_axis_W_per_m_K": {"a": 8.8, "b": 8.1, "c": 3.3}, "isotopically_pure_conductivity_W_per_m_K": 6.8, "conductivity_in_100_nm_grains_W_per_m_K": 5.0, "conductivity_by_axis_within_one_100_nm_grain_W_per_m_K": {"a": 6.8, "b": 5.8, "c": 2.4}, "frequency_below_which_heat_is_carried_in_100_nm_grains_cm-1": {"50%": 106, "90%": 264}, "percent_of_heat_by_the_lowest_three_branches_in_100_nm_grains": 49, "lattice_thermal_diffusivity_mm2_per_s": 2.6, "isochoric_heat_capacity_MJ_per_m3_K": 2.58, "heat_carriers": {"median_free_path_nm": 15, "median_speed_km_per_s": 3.1, "median_lifetime_ps": 5.0, "percent_of_heat_capacity_that_carries_half_the_heat": 1.8}, "heat_carriers_along_the_best_direction": {"median_speed_km_per_s": 2.8, "median_lifetime_ps": 3.1, "percent_of_heat_capacity_that_carries_half_the_heat": 1.5}, "heat_carriers_along_the_worst_direction": {"median_speed_km_per_s": 1.9, "median_lifetime_ps": 9.1, "percent_of_heat_capacity_that_carries_half_the_heat": 0.48}, "frequency_below_which_heat_is_carried_cm-1": {"50%": 72, "90%": 247}, "percent_of_heat_by_frequency_cm-1": {"0 to 50": 30, "50 to 100": 30, "100 to 150": 11, "150 to 200": 9, "200 to 250": 11, "250 to 300": 5, "over 300": 5}, "percent_of_heat_by_branch": {"1": 15, "2": 23, "3": 23, "4": 5, "5": 3, "6": 1, "7 to 24": 29}, "modes_that_carry_the_most_heat": [{"branch": 2, "at": "q = (1/9, 1/5, 1/15)", "equivalent_wavevectors": 8, "frequency_cm-1": 41, "speed_km_per_s": 4.1, "lifetime_ps": 54, "percent_of_heat": 4.8}, {"branch": 2, "at": "q = (1/9, 1/5, 0)", "equivalent_wavevectors": 4, "frequency_cm-1": 40, "speed_km_per_s": 4.3, "lifetime_ps": 74, "percent_of_heat": 4.0}, {"branch": 3, "at": "q = (0, 1/5, 1/15)", "equivalent_wavevectors": 4, "frequency_cm-1": 50, "speed_km_per_s": 7.3, "lifetime_ps": 21, "percent_of_heat": 3.1}, {"branch": 3, "at": "q = (1/9, 0, 1/15)", "equivalent_wavevectors": 4, "frequency_cm-1": 55, "speed_km_per_s": 7.3, "lifetime_ps": 17, "percent_of_heat": 2.6}, {"branch": 3, "at": "q = (0, 1/5, 0)", "equivalent_wavevectors": 2, "frequency_cm-1": 48, "speed_km_per_s": 7.7, "lifetime_ps": 26, "percent_of_heat": 2.4}, {"branch": 3, "at": "q = (1/9, 0, 0)", "equivalent_wavevectors": 2, "frequency_cm-1": 53, "speed_km_per_s": 7.7, "lifetime_ps": 22, "percent_of_heat": 2.4}, {"branch": 3, "at": "q = (0, 0, 1/15)", "equivalent_wavevectors": 2, "frequency_cm-1": 24, "speed_km_per_s": 3.7, "lifetime_ps": 76, "percent_of_heat": 1.7}, {"branch": 3, "at": "q = (1/9, 1/5, 1/15)", "equivalent_wavevectors": 8, "frequency_cm-1": 69, "speed_km_per_s": 6.8, "lifetime_ps": 5.3, "percent_of_heat": 1.3}], "heat_capacity_weighted_anharmonic_linewidth_percent_of_frequency": 2.7, "cubic_forces_at_classical_thermal_displacements_percent_of_harmonic": 20, "four_phonon_percent_of_heat_carrying_phonons_scattering": 9, "tunnelling_percent_of_conductivity": 7}, "ground_state": {"method": "r²SCAN", "program": "dft", "energy_above_hull_meV_per_atom": 27, "magnetic_order": "antiferromagnetic"}, "notes_on_the_results": {"notes": ["The conductivity would be 9% higher without four-phonon scattering, and unchanged in the relaxation-time approximation.", "Our own correction for the longest sound waves, which phono3py's mesh samples poorly, gives 10% of the conductivity.", "Tunnelling isn't calculated again for the mean values without four-phonon scattering, with one isotope of each element and in grains, but is held at 0.44 W/(m K).", "By the fitted force constants, the lowest optical mode at Γ is 124 cm⁻¹, moving the atoms mostly along c, with 90% of its kinetic energy on Cu (90% on Cu2) and 10% on O; and the lowest mode of the waves that double the cell, at the zone-boundary point q = (1, 0, 0) ≡ (0, 1, 0), is 45 cm⁻¹, moving the atoms mostly along c, with 39% of its kinetic energy on Cu (37% on Cu1), 35% on Sr and 25% on O.", "A separate calculation of its harmonic spectrum, by frozen waves, found no imaginary mode at its own wavevectors.", "The remaining notes are on the crystal's structure and ground state.", "Without a U, the gap in r²SCAN of a compound with moments on an open d shell can be several times too narrow."]}, "run_times": {"this_property": ["Drawing of randomly displaced supercells: 2 s on 4 vCPUs (Intel Xeon).", "r²SCAN single point, 72 runs (spin-polarised): from 16 s (48 atoms, 2×2×2 k-mesh) to 2.1 min (80 atoms, 18 k-points) on 16 vCPUs (AMD EPYC), summing to 49 min.", "PBEsol+U single point, 5 runs (16 atoms, spin-polarised): from 7 s (36 k-points, light settings) to 21 s (240 k-points) on 4 vCPUs (AMD EPYC), summing to 60 s.", "PBEsol+U single point (16 atoms, 288 k-points, spin-polarised): 12 s on 16 vCPUs (AMD EPYC).", "PBEsol+U search for the lowest filling of the orbitals, 2 runs (16 atoms, 18 k-points, spin-polarised, light settings): 5 to 10 s each on 4 vCPUs (AMD EPYC).", "PBEsol+U relaxation (16 atoms, 96 k-points, spin-polarised, 6 steps): 15 s on 16 vCPUs (AMD EPYC).", "PBEsol+U single point with band energies, 3 runs (16 atoms, 240 k-points, spin-polarised): from 11 s (bands at 15 k-points) to 21 s (bands at 110 k-points) on 16 vCPUs (AMD EPYC), summing to 44 s.", "PBEsol+U DFPT permittivity and Born charges with their ground state (16 atoms, 120 k-points, 480-point k-mesh for the field's response in a reduced basis, spin-polarised): 6.2 min on 16 vCPUs (AMD EPYC).", "phono3py and FourPhonon, phonon Boltzmann transport with three-phonon scattering and randomly sampled four-phonon processes, after a fit of force constants to given forces (8 atoms, 1,350 three-phonon q-points): 4.7 min on 16 vCPUs (AMD EPYC).", "Together these used 16 vCPU-hours."]}}